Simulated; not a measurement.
{"formula": "KHgAsCl6", "space_group": "P312", "property": "relaxed structure and formation energy", "method": {"name": "r²SCAN+rVV10", "program": "dft"}, "notes": ["A learned potential took the relaxation's first steps, and DFT finished it. No distortion of lower symmetry was looked for, except any that an order of spins or orbitals brings, so the crystal may be unstable against one.", "The values with spin–orbit coupling rest on a further run, with no atom moved. All the others leave it out.", "The hull is built from a list of measured and predicted phases of these elements, in the same method. Most of those were relaxed by a learned potential and then loosely by DFT, which in a few left the potential's cell as it was.", "Our list of phases has no other structure of this formula, so none was compared.", "The gap of a halide in r²SCAN+rVV10 is typically 25 to 35% too narrow, by our tests."], "structure": {"cell": {"a": 6.727, "c": 6.569}, "sites": [["K", "1a", 0, 0, 0], ["Hg", "1d", "1/3", "2/3", 0.5], ["As", "1f", "2/3", "1/3", 0.5], ["Cl", "6l", 0.3794, 0.0184, 0.2756]], "relaxed_in": "r²SCAN+rVV10", "before_relaxation": {"source": "a calculated one from the Alexandria database", "space_group": "P312", "cell": {"a": 6.841, "c": 6.922}, "sites": [["K", "1a", 0, 0, 0], ["Hg", "1d", "1/3", "2/3", 0.5], ["As", "1f", "2/3", "1/3", 0.5], ["Cl", "6l", 0.3806, 0.0205, 0.2863]]}}, "values": {"formation_energy_eV_per_atom": -1.137, "energy_above_hull_meV_per_atom": 76, "cohesive_energy_eV_per_atom": 2.54, "band_gap_eV": 2.98, "gap_is_direct": false, "least_direct_gap_eV": 3.33, "density_g_per_cm3": 3.4, "volume_Å3_per_atom": 28.6, "magnetic_order": "none", "formation_energy_with_spin_orbit_eV_per_atom": -1.132, "band_gap_with_spin_orbit_eV": 2.98, "least_direct_gap_with_spin_orbit_eV": 3.32, "dimensions_of_bonding": 3, "is_polar": false, "nearest_neighbours_Å": {"As–Cl": 2.51, "Hg–Cl": 2.67, "K–Cl": 3.08}, "neighbours": {"K": "6 Cl at 3.08 Å [KCl₆ octahedron]", "Hg": "6 Cl at 2.67 Å [HgCl₆ octahedron, angles 80 to 96°]", "As": "6 Cl at 2.51 Å [AsCl₆ octahedron, angles 86 to 96°]", "Cl": "1 As at 2.51 Å, 1 Hg at 2.67 Å (As–Cl–Hg 97°) and 1 K at 3.08 Å"}, "lowest_mixture_of_other_formulas": [{"formula": "KHgCl3", "space_group": "Pnma", "share_of_atoms": 0.556, "formation_energy_eV_per_atom": -1.458, "structure_is_by_analogy": true}, {"formula": "AsCl3", "space_group": "P2_12_12_1", "share_of_atoms": 0.444, "formation_energy_eV_per_atom": -0.905, "structure_is_from": "the Materials Project"}], "energy_above_that_mixture_meV_per_atom": 76}, "notes_on_the_results": {"notes": ["Through its 6 Cl, Hg shares edges with 3 As. Through its 6 Cl, As shares edges with 3 Hg. That count leaves out K.", "The formation energy is relative to bcc K, solid Hg, grey As and Cl₂ molecules.", "No moments survive from a start with parallel spins.", "The band gap is indirect, from A to Γ. The least direct gap lies at a point near k = (0, 0, 0.19). Here k is in the reciprocal axes of the conventional cell."], "on_the_method": {"known_error": "On compounds with a large volume per atom in our tests, it missed measured formation enthalpies by 0.06 eV per atom and volumes by 1.7% on average. Its competing phases and elements may have used any of our builds. Put on one zero, their energies agreed within 0.13 meV per atom in nine of ten, but about one magnetic run in fifty ended in another state."}}, "run_times": {"relaxation_and_ground_state": ["The learned potential PET-MAD, first guess at the structure, which DFT may not use (9 atoms): 14 s on 4 vCPUs (Intel Xeon).", "r²SCAN+rVV10 single point, 3 runs (9 atoms): from 16 s (3×3×3 k-mesh) to 24 s (4×4×4 k-mesh, spin-polarised) on 4 vCPUs (Intel Xeon), summing to 60 s.", "r²SCAN+rVV10 relaxation (9 atoms, 4×4×4 k-mesh, 7 steps): 38 s on 4 vCPUs (Intel Xeon).", "r²SCAN+rVV10 single point with band energies, 2 runs (9 atoms, 4×4×4 k-mesh): 28 s (bands at 48 k-points) and 29 s (bands at 18 k-points) on 4 vCPUs (Intel Xeon).", "r²SCAN+rVV10+SOC single point with band energies (9 atoms, 3×3×3 k-mesh, bands at 11 k-points): 14 s on 16 vCPUs (Intel Xeon).", "Together these used 15 vCPU-minutes."]}}